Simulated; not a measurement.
{"material": "amorphous SiO₂/largely crystalline HfO₂ with an oxide layer of Cs", "family": "dipole layers between amorphous silica and largely crystalline hafnia", "design": {"dopant": "Cs", "codopant": null, "share": 50}, "added_cations_1e14_per_cm2": {"Cs": 7.26}, "method": "Learned potentials made this structure. NEP89 quenched the two films, and PET-MAD relaxed them, and then, with every mass set to 25 u, melted the middle of the stack at 5000 K, held it at 3200 K for 4.5 ps, cooled it to 1400 K in 9 ps and then to 100 K, and relaxed it. r²SCAN at 500 eV (PAW, Γ point, dipole correction) then relaxed it for up to 12 steps, towards 0.12 eV/Å. Atoms tagged 0 stayed where the potentials put them, and those tagged 2 moved as one body. The undoped stacks' and crystalline oxides' values were calculated beforehand in the DFT code, with the same PAW files. A threshold shift is the vacuum step of a blank, which is the same stack with a layer of HfO₂, less this stack's.", "check_against_measurements": "This method missed its check: for six elements, differences between mean shifts were 0.32 V off, where 0.25 was allowed and predicting no change gives 0.44. That supports a large change's direction, and not its size. The other quantities are unchecked. No measured shift was compared for Cs.", "limits": "There is no silicon channel, gate metal or fixed charge, and the layer was put at the interface by hand. The potentials have no explicit long-range electrostatics. PET-MAD's energies favour large dipoles more than r²SCAN's do, so it probably exaggerates differences between layers. The slab's free faces can set its gap. The melt's height is fixed by an assumed volume for each oxide, which the added thickness mostly repeats.", "note": "This is one small glass. Its step scatters from glass to glass by 0.6 to 1.2 V, depending on the layer, so only the mean of many is a prediction. A state's shares are as the DFT code divides it among the atoms, and another division would give other shares.", "zero_of_the_shifts": "The blank only adds HfO₂ to HfO₂, which should shift nothing, yet its vacuum step lies 0.26 ± 0.05 V from that of the stack with no layer, for an unknown cause. So the zero of these shifts is unsure by about that much, and those from the blank were mostly more negative than the measured ones.", "threshold_shift_of_all_cells_V": {"mean": -2.41, "standard_error": 0.131, "cells": 118, "mean_from_the_stack_with_no_layer": -2.133}, "r2SCAN": {"vacuum_step_hafnia_less_silica_eV": 0.882, "slab_gap_eV": 2.919, "highest_filled_state_shares": {"O": 0.95, "Si": 0.0, "Hf": 0.05, "Cs": 0.0}, "lowest_empty_state_shares": {"O": 0.62, "Si": 0.21, "Hf": 0.01, "Cs": 0.16}, "threshold_shift_V": -1.766, "largest_force_left_eV_per_angstrom": 0.088, "dopants": {"Cs": {"effective_coordination_number": 5.23, "oxygen_bond_angstrom": 3.028, "share_of_its_oxygens_on_Si": 0.34, "share_of_its_oxygens_on_Hf": 0.66}}, "Si_O_Si_bridges": 47, "oxygens_on_one_Si": 2, "O_O_bonds": 0}, "structure_from_the_learned_potentials": {"cell_angstrom": [10.5, 10.5, 30.0], "elements": "O Si O O O O Si O O O Si O O Si O O Si Si Si O O Si O O O Si Si O Si O O O Si O O Si Si O O Si O Si O Si O O O O Si Si O O Si O O Si O O Si O O O O O O O Si O O O Si O O O Hf O O O O O Hf O O Hf O O Hf O O O Hf O O O Hf O O O Hf O Hf O O O O O O O O O O O Hf O O Hf Hf Hf O O Hf O O Hf Hf Hf Hf Hf Hf Hf O O O Hf Hf Hf O O O O O O Hf O Cs Cs Cs Cs Cs Cs Cs O O Cs O O", "tags": "010010001011001101110100101100110100100110001000000100100001011101101111112212221112112212212112212111222112122222112122222121222111111121111212111111111111", "positions_angstrom": [[7.891, 5.193, 6.186], [9.318, 1.799, 10.228], [6.822, 0.282, 7.915], [1.609, 0.13, 7.866], [1.888, 1.602, 10.151], [0.536, 1.276, 5.744], [8.693, 3.921, 6.85], [8.406, 7.182, 7.887], [3.434, 9.154, 11.819], [0.491, 7.145, 7.779], [8.832, 4.71, 9.953], [7.784, 1.667, 9.748], [2.058, 3.404, 5.236], [9.74, 7.282, 8.825], [9.702, 6.112, 9.969], [7.05, 8.919, 9.788], [4.563, 2.6, 8.124], [2.356, 8.088, 11.204], [1.984, 5.097, 11.351], [7.346, 5.076, 10.436], [5.439, 8.671, 7.619], [9.923, 9.387, 11.019], [3.94, 5.146, 5.097], [1.858, 6.798, 5.506], [2.392, 5.288, 9.742], [4.308, 0.776, 5.795], [5.962, 5.781, 11.022], [0.86, 8.772, 11.547], [6.03, 9.64, 8.769], [7.02, 7.79, 5.713], [5.996, 9.828, 12.046], [4.009, 1.222, 11.745], [7.302, 1.797, 8.181], [9.809, 8.756, 9.534], [4.41, 7.724, 5.351], [0.564, 7.515, 6.183], [7.035, 8.698, 11.386], [9.622, 7.086, 5.555], [4.414, 2.258, 5.047], [3.168, 2.349, 10.86], [9.772, 0.534, 11.189], [1.221, 1.483, 8.668], [6.127, 2.892, 8.222], [3.434, 6.524, 5.833], [5.405, 4.89, 12.177], [3.928, 3.719, 7.17], [5.436, 10.142, 5.438], [4.317, 1.161, 7.387], [8.194, 6.815, 6.306], [3.628, 3.622, 5.581], [8.135, 2.38, 6.897], [2.534, 6.637, 11.941], [0.884, 2.815, 6.165], [3.536, 6.479, 7.443], [10.132, 1.523, 8.877], [1.424, 10.497, 6.244], [8.848, 4.271, 8.41], [2.868, 0.084, 5.508], [5.616, 8.594, 6.002], [9.388, 3.348, 10.765], [0.703, 9.109, 5.925], [6.508, 7.223, 11.713], [2.81, 3.65, 11.743], [4.834, 10.209, 9.736], [10.112, 3.799, 6.076], [4.086, 2.762, 9.628], [3.43, 6.406, 9.084], [1.507, 2.741, 7.681], [4.915, 6.186, 9.784], [8.601, 8.869, 11.888], [4.548, 10.226, 11.332], [2.764, 7.832, 9.648], [5.306, 1.239, 18.836], [9.405, 3.231, 19.633], [10.102, 0.542, 23.424], [8.355, 9.925, 23.137], [6.669, 3.242, 20.974], [6.603, 9.603, 24.949], [8.353, 7.202, 22.945], [8.35, 1.952, 22.937], [4.138, 2.68, 17.637], [7.994, 1.034, 19.058], [3.665, 4.536, 17.013], [4.852, 8.456, 24.526], [10.098, 5.86, 21.359], [5.37, 1.989, 16.183], [1.351, 8.458, 24.53], [1.351, 4.679, 23.139], [6.741, 3.592, 18.04], [4.851, 9.926, 23.134], [8.351, 3.203, 24.523], [4.362, 3.541, 19.624], [8.352, 4.677, 23.137], [9.925, 5.171, 16.879], [6.166, 4.637, 19.704], [3.103, 1.91, 24.893], [3.106, 7.162, 24.902], [7.995, 5.61, 19.092], [6.602, 5.791, 23.428], [3.122, 5.908, 21.364], [8.48, 6.855, 20.623], [7.916, 8.539, 19.861], [4.85, 4.678, 23.138], [6.598, 7.163, 24.897], [6.601, 1.911, 24.891], [3.335, 0.858, 21.274], [8.65, 2.398, 16.646], [4.848, 7.203, 22.942], [5.078, 9.057, 20.156], [4.85, 1.952, 22.937], [10.098, 1.909, 24.896], [1.351, 9.927, 23.136], [3.101, 0.542, 23.422], [1.348, 7.205, 22.947], [0.627, 4.93, 12.095], [8.425, 1.924, 20.824], [8.353, 8.455, 24.528], [6.961, 1.498, 17.291], [3.1, 9.604, 24.95], [1.348, 1.954, 22.94], [4.85, 3.203, 24.523], [10.103, 9.602, 24.953], [10.099, 7.16, 24.905], [1.346, 6.744, 20.709], [10.101, 5.793, 23.431], [0.226, 6.884, 17.542], [1.35, 3.205, 24.525], [6.604, 0.54, 23.422], [3.1, 5.793, 23.43], [6.662, 9.966, 19.453], [6.511, 6.167, 21.197], [1.478, 5.461, 19.109], [6.612, 0.648, 21.241], [8.789, 3.945, 17.96], [3.13, 5.999, 18.23], [4.91, 1.849, 20.806], [6.601, 4.351, 24.951], [2.541, 1.742, 17.352], [10.345, 7.522, 19.463], [5.005, 6.281, 19.05], [2.816, 7.718, 19.676], [10.101, 4.35, 24.953], [4.596, 7.32, 20.788], [3.1, 4.351, 24.953], [6.684, 2.517, 12.968], [7.128, 7.325, 16.702], [3.79, 9.747, 16.495], [1.524, 2.984, 20.494], [0.418, 10.39, 18.747], [3.877, 5.599, 14.33], [9.7, 6.663, 13.698], [2.161, 7.074, 16.906], [9.816, 8.089, 16.456], [0.87, 2.884, 15.196], [6.688, 10.002, 17.385], [9.914, 0.788, 21.317]]}, "structure_after_r2SCAN": {"cell_angstrom": [10.5, 10.5, 30.0], "elements": "O Si O O O O Si O O O Si O O Si O O Si Si Si O O Si O O O Si Si O Si O O O Si O O Si Si O O Si O Si O Si O O O O Si Si O O Si O O Si O O Si O O O O O O O Si O O O Si O O O Hf O O O O O Hf O O Hf O O Hf O O O Hf O O O Hf O O O Hf O Hf O O O O O O O O O O O Hf O O Hf Hf Hf O O Hf O O Hf Hf Hf Hf Hf Hf Hf O O O Hf Hf Hf O O O O O O Hf O Cs Cs Cs Cs Cs Cs Cs O O Cs O O", "tags": "010010001011001101110100101100110100100110001000000100100001011101101111112212221112112212212112212111222112122222112122222121222111111121111212111111111111", "positions_angstrom": [[7.891, 5.193, 6.186], [9.319, 1.791, 10.225], [6.822, 0.282, 7.915], [1.609, 0.13, 7.866], [1.89, 1.585, 10.144], [0.536, 1.276, 5.744], [8.693, 3.921, 6.85], [8.406, 7.182, 7.887], [3.474, 9.108, 11.813], [0.491, 7.145, 7.779], [8.843, 4.706, 9.962], [7.788, 1.66, 9.737], [2.058, 3.404, 5.236], [9.74, 7.282, 8.825], [9.695, 6.119, 9.957], [7.062, 8.911, 9.766], [4.563, 2.6, 8.124], [2.373, 8.069, 11.194], [2.05, 5.071, 11.326], [7.355, 5.069, 10.444], [5.439, 8.671, 7.619], [9.941, 9.377, 11.006], [3.94, 5.146, 5.097], [1.858, 6.798, 5.506], [2.504, 5.264, 9.732], [4.308, 0.776, 5.795], [5.966, 5.801, 10.976], [0.89, 8.777, 11.513], [6.03, 9.64, 8.769], [7.02, 7.79, 5.713], [6.025, 9.817, 12.015], [4.004, 1.183, 11.735], [7.302, 1.797, 8.181], [9.817, 8.76, 9.514], [4.41, 7.724, 5.351], [0.564, 7.515, 6.183], [7.062, 8.689, 11.364], [9.622, 7.086, 5.555], [4.414, 2.258, 5.047], [3.174, 2.319, 10.863], [9.782, 0.517, 11.163], [1.221, 1.483, 8.668], [6.127, 2.892, 8.222], [3.434, 6.524, 5.833], [5.283, 4.945, 12.083], [3.928, 3.719, 7.17], [5.436, 10.142, 5.438], [4.317, 1.161, 7.387], [8.194, 6.815, 6.306], [3.628, 3.622, 5.581], [8.135, 2.38, 6.897], [2.542, 6.621, 11.932], [0.884, 2.815, 6.165], [3.536, 6.479, 7.443], [10.131, 1.531, 8.866], [1.424, 10.497, 6.244], [8.848, 4.271, 8.41], [2.868, 0.084, 5.508], [5.616, 8.594, 6.002], [9.379, 3.334, 10.754], [0.703, 9.109, 5.925], [6.522, 7.222, 11.7], [2.817, 3.61, 11.74], [4.83, 10.194, 9.727], [10.112, 3.799, 6.076], [4.086, 2.728, 9.624], [3.478, 6.417, 9.078], [1.507, 2.741, 7.681], [4.994, 6.259, 9.7], [8.622, 8.852, 11.863], [4.567, 10.202, 11.328], [2.776, 7.822, 9.637], [5.674, 1.557, 18.474], [9.746, 3.544, 19.275], [10.452, 0.833, 23.057], [8.704, 10.217, 22.77], [7.002, 3.562, 20.607], [6.952, 9.895, 24.582], [8.703, 7.493, 22.578], [8.7, 2.244, 22.571], [4.524, 2.959, 17.244], [8.337, 1.355, 18.711], [4.041, 4.801, 16.576], [5.201, 8.747, 24.159], [10.439, 6.144, 20.998], [5.747, 2.238, 15.796], [1.701, 8.749, 24.163], [1.7, 4.97, 22.773], [7.093, 3.891, 17.647], [5.201, 10.218, 22.768], [8.701, 3.494, 24.157], [4.695, 3.887, 19.205], [8.702, 4.968, 22.771], [10.26, 5.459, 16.516], [6.534, 4.945, 19.322], [3.453, 2.202, 24.526], [3.456, 7.453, 24.535], [8.355, 5.91, 18.726], [6.952, 6.082, 23.062], [3.491, 6.182, 20.982], [8.835, 7.142, 20.284], [8.311, 8.85, 19.541], [5.199, 4.97, 22.771], [6.948, 7.454, 24.53], [6.95, 2.202, 24.524], [3.718, 1.135, 20.885], [9.016, 2.659, 16.29], [5.198, 7.494, 22.575], [5.439, 9.33, 19.733], [5.199, 2.244, 22.571], [10.448, 2.201, 24.53], [1.701, 10.219, 22.77], [3.451, 0.833, 23.056], [1.698, 7.496, 22.58], [0.627, 4.914, 11.923], [8.771, 2.246, 20.478], [8.703, 8.746, 24.161], [7.32, 1.76, 16.94], [3.45, 9.895, 24.583], [1.698, 2.246, 22.573], [5.2, 3.494, 24.156], [10.453, 9.893, 24.586], [10.449, 7.451, 24.539], [1.693, 7.02, 20.378], [10.451, 6.084, 23.064], [0.62, 7.123, 17.248], [1.7, 3.497, 24.159], [6.953, 0.831, 23.055], [3.45, 6.085, 23.063], [7.054, 10.259, 19.141], [6.857, 6.465, 20.824], [1.781, 5.706, 18.784], [6.953, 0.956, 20.878], [9.131, 4.223, 17.594], [3.497, 6.12, 17.944], [5.256, 2.172, 20.443], [6.95, 4.643, 24.584], [2.896, 2.057, 17.07], [10.711, 7.822, 19.132], [5.365, 6.574, 18.669], [3.166, 7.974, 19.314], [10.451, 4.642, 24.587], [4.952, 7.608, 20.424], [3.449, 4.643, 24.586], [6.612, 2.646, 13.035], [7.519, 7.659, 16.416], [3.96, 9.879, 17.092], [1.859, 3.168, 20.078], [0.493, 10.702, 18.247], [4.372, 6.543, 14.251], [9.956, 6.695, 13.68], [2.546, 7.217, 16.607], [10.269, 8.364, 16.141], [1.293, 3.14, 14.922], [7.077, 10.264, 17.077], [10.245, 1.084, 20.929]]}, "run_times": ["melt and quench of 2 cells with the learned potential PET-MAD, 64 runs (156 atoms): 2,062 to 5,764 s each on 4 vCPUs (AMD EPYC, Intel Xeon).", "r²SCAN relaxation, 125 runs (156 atoms): 145 to 1,074 s each on 16 vCPUs (AMD EPYC, Intel Xeon).", "HSE06 single point, 4 runs (156 atoms): 440 to 993 s each on 16 vCPUs (AMD EPYC, Intel Xeon)."]}